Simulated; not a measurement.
{"formula": "AgZnF5", "space_group": "P-1", "property": "spin–orbit splittings at the band edges", "method": {"name": "r²SCAN with spin–orbit coupling", "program": "dft", "known_error": "In our tests on 11 semiconductors with no atom heavier than tellurium, r²SCAN's split-off energies were typically 5% under the measured ones (in Carrier and Wei, arXiv:cond-mat/0403409), while its gaps are usually too narrow, and its spin splittings have had only one test against measurement (Sakano et al., arXiv:1205.3005)."}, "notes": ["The bands, and so the gap, were made self-consistent with spin–orbit coupling, with no atom moved.", "The crystal has an inversion, which with time reversal keeps every level twofold, so no band's spins are split.", "Coordinates of k are in the reciprocal axes of the conventional cell."], "caution": "The crystal's structure or ground state is in some doubt; see the notes after the results.", "values": {"r²SCAN_gap_without_the_coupling_eV": 0.31, "r²SCAN_gap_with_the_coupling_eV": 0.31, "valence_top_at": "zone-boundary point k = (0, 0.5, −0.5)", "conduction_bottom_at": "near k = (0.44, −0.49, 0.25)", "valence_spin_splitting_meV": 0, "valence_spin_splitting_coefficient_α_eV_Å": 0, "conduction_spin_splitting_meV": 0, "conduction_spin_splitting_coefficient_α_eV_Å": 0}, "structure": {"cell": {"a": 4.938, "b": 5.508, "c": 7.751, "alpha": 106.12, "beta": 96.92, "gamma": 106.18}, "sites": [["Ag", "1a", 0, 0, 0], ["Ag", "1g", 0, 0.5, 0.5], ["Zn", "2i", 0.4619, 0.2866, 0.7805], ["F", "2i", 0.1411, 0.9766, 0.7017], ["F", "2i", 0.2227, 0.5086, 0.7252], ["F", "2i", 0.307, 0.9038, 0.1156], ["F", "2i", 0.2788, 0.3635, 0.0364], ["F", "2i", 0.3525, 0.6646, 0.4246]], "relaxed_in": "r²SCAN", "starting_structure": "a calculated one from the Materials Project"}, "ground_state": {"method": "r²SCAN", "program": "dft", "energy_above_hull_meV_per_atom": 67, "magnetic_order": "none"}, "notes_on_the_results": {"notes": ["Without the coupling, neither edge is a threefold level that lies clear of the other bands, so no split-off energy is given.", "The remaining notes are on the crystal's structure and ground state.", "The crystal's relaxation moved far from the starting structure.", "In r²SCAN, a gap as narrow as this crystal's is often half the real one, or less."]}, "run_times": {"this_property": ["r²SCAN+SOC single point with band energies (14 atoms, 90 k-points, with a search for the band edges over many further k-points): 28 s on 16 vCPUs (AMD EPYC)."]}}